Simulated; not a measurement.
{"formula": "Al3CrS6", "space_group": "R3", "property": "phonon spectrum", "method": {"name": "harmonic phonons by finite displacements in r²SCAN", "program": "The DFT code for the forces and phonopy 4.13 for the interpolation, with our own scripts for the force constants and sums", "known_error": "In our tests of r²SCAN on magnetic insulators, mostly with a U, the highest optical frequency at Γ, without any longitudinal shift, was typically 1% from the measured one and at worst 35% (17 crystals), and the entropy, which lacks the spins' part, up to 22% too low (4)."}, "notes": ["The force constants are from frozen waves at 8 distinct wavevectors, on a superlattice that is at least 12 Å across.", "Its magnetic state has less symmetry than its space group, as has any distortion that comes with it, which can split modes, and where it makes two kinds of one named point, the softer is listed.", "The LO–TO splitting is from Born charges and ε∞ found by perturbation theory with PBEsol+U, on the crystal as relaxed in PBEsol+U, with a U of 2.8 eV on Cr, so the longitudinal modes and the highest frequency are less sure than the rest.", "The optical frequencies at Γ are without the shift of the longitudinal modes.", "The sums over the modes are given whether or not the crystal survives to each temperature, and leave out anharmonicity, thermal expansion and the spins' part.", "An instability between the calculated wavevectors could be missed, as could a weak one to a uniform strain.", "The Debye temperature is that of a Debye spectrum with the same mean frequency, and can lie far from the usual one, which rests on the sound waves.", "The dispersion's lines are in the reciprocal axes of the conventional cell, and run from Γ up to the wave that doubles the primitive cell. A point with * is interpolated, which is least sure for the lowest branches, and can make a real mode imaginary. At ζ = 0 the longitudinal modes have their shift for that direction. The moments make some equivalent directions unlike. Each line is only one of those, and its indices don't say which.", "Wavevectors q are in the reciprocal axes of the conventional cell.", "The remaining notes are on the crystal's structure and ground state.", "r²SCAN can choose the wrong magnetic order, or give one to a crystal that really has none."], "caution": "The crystal's structure or ground state is in some doubt; see the notes after the results.", "structure": {"cell": {"a": 6.009, "c": 16.947}, "sites": [["Al", "3a", 0, 0, 0], ["Al", "3a", 0, 0, 0.1782], ["Al", "3a", 0, 0, 0.4976], ["Cr", "3a", 0, 0, 0.8225], ["S", "9b", 0.0099, 0.3216, 0.0878], ["S", "9b", 0.0208, 0.6771, 0.5778]], "relaxed_in": "r²SCAN", "starting_structure": "a calculated one from the Alexandria database"}, "values": {"has_imaginary_modes": false, "highest_frequency_cm-1": 440, "optical_frequencies_at_gamma_cm-1": [170, 177, 177, 191, 204, 205, 225, 225, 240, 249, 249, 278, 278, 296, 303, 312, 312, 314, 343, 343, 354, 358, 358, 378, 382, 383, 415], "highest_longitudinal_frequency_at_gamma_cm-1": 431, "frequencies_at_zone_boundary_cm-1": {"q = (0, 0, 3/2)": [77, 77, 135, 159, 159, 169, 193, 203, 204, 228, 229, 273, 274, 274, 288, 288, 293, 303, 311, 311, 314, 330, 331, 331, 358, 358, 368, 369, 428, 440], "q = (1/2, 0, 1/2)": [100, 132, 135, 151, 165, 180, 183, 196, 204, 221, 230, 237, 251, 253, 270, 283, 285, 290, 307, 324, 326, 345, 348, 355, 362, 366, 371, 377, 403, 431], "q = (0, 1/2, 1)": [108, 131, 144, 158, 159, 166, 175, 181, 202, 215, 222, 242, 250, 257, 266, 284, 290, 308, 312, 325, 334, 341, 345, 347, 361, 372, 375, 387, 403, 417]}, "dispersion_cm-1": {"(ζ, 0, 0)": {"ζ = 0": [0, 0, 0, 170, 177, 182, 191, 204, 205, 225, 228, 240, 249, 249, 278, 278, 296, 303, 312, 314, 317, 343, 354, 356, 358, 378, 382, 383, 415, 431], "ζ = 3/4*": [93, 100, 132, 158, 164, 172, 189, 202, 205, 219, 224, 245, 247, 262, 269, 288, 294, 301, 313, 319, 334, 341, 349, 353, 358, 360, 371, 381, 412, 423], "ζ = 3/2": [108, 131, 144, 158, 159, 166, 175, 181, 202, 215, 222, 242, 250, 257, 266, 284, 290, 308, 312, 325, 334, 341, 345, 347, 361, 372, 375, 387, 403, 417]}, "(ζ, ζ, 0)": {"ζ = 0": [0, 0, 0, 170, 177, 182, 191, 204, 205, 225, 228, 240, 249, 249, 278, 278, 296, 303, 312, 314, 317, 343, 354, 356, 358, 378, 382, 383, 415, 431], "ζ = 1/3*": [119, 132, 140, 143, 150, 162, 186, 194, 205, 214, 230, 250, 257, 264, 274, 281, 289, 303, 307, 318, 324, 331, 341, 344, 359, 360, 373, 396, 409, 426], "ζ = 1/2": [108, 131, 144, 158, 159, 166, 175, 181, 202, 215, 222, 242, 250, 257, 266, 284, 290, 308, 312, 325, 334, 341, 345, 347, 361, 372, 375, 387, 403, 417]}, "(0, 0, ζ)": {"ζ = 0": [0, 0, 0, 172, 177, 177, 191, 204, 205, 225, 225, 249, 249, 277, 278, 278, 296, 303, 312, 312, 316, 343, 343, 358, 358, 376, 383, 383, 406, 428], "ζ = 3/4*": [52, 52, 93, 163, 169, 172, 192, 201, 207, 224, 233, 255, 257, 276, 286, 290, 296, 302, 313, 314, 315, 333, 337, 350, 354, 358, 375, 380, 420, 434], "ζ = 3/2": [77, 77, 135, 159, 159, 169, 193, 203, 204, 228, 229, 273, 274, 274, 288, 288, 293, 303, 311, 311, 314, 330, 331, 331, 358, 358, 368, 369, 428, 440]}}, "density_of_states": {"bin_width_cm-1": 25, "percent_of_modes": [0, 0, 1, 2, 3, 4, 9, 6, 8, 7, 9, 8, 7, 12, 12, 5, 4, 2]}, "mean_frequency_cm-1": 269, "mean_frequency_by_element_cm-1": {"Al": 272, "Cr": 243, "S": 271}, "debye_temperature_of_the_mean_frequency_K": 516, "widest_gap_cm-1": 0, "zero_point_energy_meV_per_atom": 50.0, "vibrational_free_energy_meV_per_atom": {"50 K": 50, "100 K": 49, "200 K": 39, "298 K": 20, "600 K": -76, "1000 K": -262}, "vibrational_entropy_J_per_K_mol_atoms": {"50 K": 0.8, "100 K": 4.4, "200 K": 14.1, "298 K": 22.1, "600 K": 38.1, "1000 K": 50.6}, "isochoric_heat_capacity_J_per_K_mol_atoms": {"50 K": 2.3, "100 K": 9.2, "200 K": 18.2, "298 K": 21.5, "600 K": 24.0, "1000 K": 24.6}, "isochoric_specific_heat_at_298_K_J_per_g_K": 0.661, "mean_on_site_force_constant_N_per_m": {"Al": 133, "Cr": 209, "S": 153}, "rms_displacement_along_one_axis_at_298_K_Å": {"Al": 0.084, "Cr": 0.072, "S": 0.077}, "rms_displacement_along_one_axis_at_0_K_Å": {"Al": 0.052, "Cr": 0.041, "S": 0.048}, "rms_displacement_by_axis_at_298_K_Å": {"Al": {"c": 0.086, "perpendicular to c": 0.082}, "Cr": {"c": 0.079, "perpendicular to c": 0.068}, "S": {"c": 0.082, "perpendicular to c": 0.074}}}, "ground_state": {"method": "r²SCAN", "program": "dft", "energy_above_hull_meV_per_atom": 38, "magnetic_order": "antiferromagnetic"}, "notes_on_the_results": {"notes": ["The zone's boundary is listed only where a wave doubles the cell. The softest mode there has 58% of its kinetic energy on S, 22% on Cr and 21% on Al, and moves the atoms mostly perpendicular to c.", "The spectrum has no gap wider than 6 cm⁻¹.", "The forces are those of its calculated antiferromagnetic order at 0 K.", "The remaining notes are on the crystal's structure and ground state.", "Without a U, the gap in r²SCAN of a compound with moments on an open d shell can be several times too narrow."]}, "run_times": {"this_property": ["r²SCAN single point, 280 runs (spin-polarised): from 13 s (20 atoms, 96 k-points) to 72 s (40 atoms, 48 k-points) on 16 vCPUs, summing to 2.4 h.", "PBEsol+U single point (20 atoms, 32 k-points, spin-polarised): 11 s on 4 vCPUs (AMD EPYC).", "PBEsol+U single point (20 atoms, 120 k-points, spin-polarised): 26 s on 16 vCPUs (AMD EPYC).", "PBEsol+U relaxation (20 atoms, 32 k-points, spin-polarised, 5 steps): 14 s on 16 vCPUs (AMD EPYC).", "PBEsol+U single point with band energies, 2 runs (20 atoms, 120 k-points, spin-polarised): 27 s (bands at 22 k-points) and 44 s (bands at 113 k-points) on 16 vCPUs (AMD EPYC).", "PBEsol+U DFPT permittivity and Born charges with their ground state (20 atoms, 48 k-points, further k-points of its own for the field's response, spin-polarised): 85 s on 16 vCPUs (AMD EPYC).", "phonopy, phonon spectrum and thermal properties from given force constants (10 atoms): 4 s on 4 vCPUs (AMD EPYC).", "phonopy, phonon density of states from given force constants (10 atoms): 3 s on 4 vCPUs (AMD EPYC).", "phonopy, phonon dispersion from given force constants (10 atoms): 1 s on 4 vCPUs (AMD EPYC).", "Together these used 39 vCPU-hours."]}}